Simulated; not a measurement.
{"formula": "InTaF6", "space_group": "R-3m", "property": "lattice thermal conductivity", "of": {"temperature_K": 300}, "method": {"name": "harmonic phonons by finite displacements in r²SCAN", "program": "Our DFT code for the forces and phonopy 4.13 for the interpolation, with our own scripts for the force constants and sums", "known_error": "In our tests of r²SCAN, 11 of 136 crystals with a measured structure had an imaginary mode, and in 7 crystals whose lowest mode was at 20i to 73i cm⁻¹, VASP's lay within 9 cm⁻¹ of it."}, "notes": ["The values leave out spin–orbit coupling.", "The remaining notes are on the crystal's structure and ground state.", "The gap of a halide in r²SCAN is typically 25 to 35% too narrow, by our tests.", "With spin–orbit coupling a gap in r²SCAN is usually too narrow, so it needn't be nearer the real one than the gap without."], "caution": "Some of these results are doubtful; see the notes after them.", "values": {"conductivity_W_per_m_K": null}, "structure": {"cell": {"a": 7.703, "c": 7.903}, "sites": [["In", "3a", 0, 0, 0], ["Ta", "3b", 0, 0, 0.5], ["F", "18h", 0.1157, 0.8843, 0.6419]], "relaxed_in": "r²SCAN", "starting_structure": "a calculated one from the Alexandria database"}, "ground_state": {"method": "r²SCAN", "program": "our DFT code", "energy_above_hull_meV_per_atom": 6, "magnetic_order": "none"}, "notes_on_the_results": {"notes": ["No conductivity was calculated, since the Boltzmann equation needs every phonon to be real.", "There are imaginary modes at 5 of the 6 wavevectors that were calculated. The lowest calculated mode is 45i cm⁻¹ at Γ. It has 100% of its kinetic energy on F, and moves the atoms mostly perpendicular to c. F moves furthest. So the crystal would distort at 0 K, unless zero-point motion prevents it. Heat can make such a structure stable, which harmonic phonons can't show.", "The remaining notes are on the crystal's structure and ground state.", "The crystal lies 6 meV per atom above another structure of this formula, one built by analogy with a form of InTaCl₆, in space group P1."]}, "run_times": {"this_property": ["Our DFT code, r²SCAN single point, 28 runs: from 11 s (8 atoms, 128 k-points) to 37 s (16 atoms, 4×4×4 k-mesh) on 4 vCPUs (Intel Xeon), summing to 12 min.", "Our DFT code, r²SCAN single point, 11 runs (32 atoms, 32 k-points): 12 to 29 s each on 16 vCPUs, summing to 4.0 min.", "Our DFT code, r²SCAN DFPT permittivity and Born charges with their ground state (8 atoms, 80 k-points, further k-points of its own for the field's response): 21 s on 4 vCPUs (Intel Xeon).", "phonopy, phonon spectrum and thermal properties from given force constants (8 atoms): 2 s on 4 vCPUs (AMD EPYC).", "phonopy, phonon density of states from given force constants (8 atoms): 2 s on 4 vCPUs (AMD EPYC).", "Together these used 1.8 vCPU-hours."]}}